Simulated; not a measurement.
{"formula": "NbO2", "space_group": "I4_1/a", "property": "a dopant's or impurity's charge states, levels and formation energy", "of": {"defect": "F on O's site", "site": ["O", "16f", 0.125, 0.0239, 0.7486]}, "series": ["Guests on O's site in NbO2 (I4_1/a)", "F on O's site in different crystals"], "results": {"r²SCAN": {"method": {"name": "r²SCAN supercell at one k-point, searched from several starting structures in PBEsol, with more supplied afterwards, corrected for its size, and set against HSE06's band edges, with the energies of the states that are stable or nearly so from a larger supercell of 192 atoms at four k-points", "program": "VASP 6.6.1 for the supercells and the alignment of the band edges, and our DFT code for the host's permittivities, gap in HSE06 and competing phases, with our own scripts for the search, the relaxations and the size correction", "known_error": "As it's run here, 16 levels of single donors were 0.12 eV from measured ones on average, or 39% of their mean depth. It gave no value for 4 more, which may be the harder ones. The tests of the method as it's run here weren't blind: the calculation, and our rules for which values count, were refined after results on those cases had been seen, though nothing was fitted to them. With earlier builds and no larger supercell, a blind test missed our pass mark on 20 donors, whose depths were 0.15 eV from measured ones on average (75% of the mean depth). Formation energies were checked only for 8 interstitial 3d metals in Si, and were 0.43 eV (16%) from measured ones on average, and mostly too low.", "formation_energies": "They are VASP's, all shifted by under 0.01 eV, which is our DFT code's difference from it on single points at a charge of +1, each with its own elements. That is because VASP's PAW files here are lighter."}, "values": {"host_band_gap_in_HSE06_eV": 1.5, "stable_charges": [1, 0], "further_charges_may_be_stable": true, "transition_levels": [{"charges": "+1/0", "above_valence_band_eV": null, "below_conduction_band_eV": null}], "formation_energy_with_fermi_level_at_valence_band_top_eV": {"+1": -0.77, "0": null}, "formation_energy_with_fermi_level_in_mid_gap_eV": -0.02, "growth_for_these_energies": {"favours_the_defect": "most", "chemical_potentials_from_elements_at_0_K_eV": {"F": -4.08, "O": -3.82}, "in_equilibrium_with": ["solid Nb₂O₃ (structure by analogy)", "solid Nb₂O₃F₃ (structure by analogy)"]}}, "bader_charges": {"method": "Bader's partition of r²SCAN's density in our DFT code, on VASP's structures and spins, in units of e. They are usually much smaller than formal charges.", "by_the_cell's_charge": {"+1": {"guest": -0.78, "atom_that_it_replaces": -1.23, "nearest_neighbours": [{"element": "Nb", "count": 3, "mean_charge": 2.34, "in_the_perfect_crystal": 2.45}]}}}, "second_code": {"method": "Our DFT code repeated the stable states in r²SCAN as single points on VASP's structures and spins, with its own PAW files and its own energies of the elements. It then searched each for a lower electronic state, with the spin free and the atoms held. The structures, the band edges, any change in a larger supercell and any hydrogen-like estimate are taken from the first calculation, so those aren't checked.", "formation_energy_from_the_elements_in_mid_gap": {"VASP_eV": -0.28, "dft_eV": -0.28, "difference_as_percent": 0.0}, "search_by_charge": {"+1": "It found no state more than 0.05 eV lower."}}}, "HSE06": {"method": {"name": "HSE06 supercell at one k-point, with the atoms relaxed from where r²SCAN left them after a search in PBEsol, and from the structures that were supplied afterwards, and corrected for its size, with r²SCAN's changes of energy in a larger supercell of 192 atoms at four k-points", "program": "Our DFT code, after the semilocal runs in VASP 6.6.1, with our own scripts for the search, the relaxations and the size correction", "known_error": "As it's run here, 19 levels of single donors were 0.10 eV from measured ones on average, or 32% of their mean depth. It gave no value for 1 more, which may be the harder ones. The tests of the method as it's run here weren't blind: the calculation, and our rules for which values count, were refined after results on those cases had been seen, though nothing was fitted to them. With an earlier build of VASP, no larger supercell and the atoms held, a blind test missed our pass mark on 20 donors, whose depths were 0.13 eV from measured ones on average (59% of the mean depth)."}, "values": {"host_band_gap_eV": 1.5, "stable_charges": [1, 0], "further_charges_may_be_stable": true, "transition_levels": [{"charges": "+1/0", "above_valence_band_eV": 1.16, "below_conduction_band_eV": 0.34}], "capture_of_a_carrier": {"charge_before": 0, "captures": "hole", "zero_phonon_line_eV": 1.16, "relaxation_energy_eV": 0.52, "mean_phonon_energy_meV": 76, "huang_rhys_factor": 6.8, "classical_barrier_to_nonradiative_capture_eV": 0.2, "emission_peak_if_radiative_eV": 0.64, "emission_width_at_300_K_eV": 0.49}}}, "DD-RSH-CAM": {"method": {"name": "DD-RSH-CAM supercell at one k-point, with the atoms relaxed from where r²SCAN left them after a search in PBEsol, and from the structures that were supplied afterwards, and corrected for its size, with r²SCAN's changes of energy in a larger supercell of 192 atoms at four k-points", "program": "Our DFT code, after the semilocal runs in VASP 6.6.1, with our own scripts for the search, the relaxations and the size correction", "known_error": "As it's run here, 20 levels of single donors were 0.15 eV from measured ones on average, or 50% of their mean depth, and mostly too deep. The tests of the method as it's run here weren't blind: the calculation, and our rules for which values count, were refined after results on those cases had been seen, though nothing was fitted to them. With an earlier build of VASP, no larger supercell and the atoms held, a blind test missed our pass mark on 17 donors, whose depths were 0.19 eV from measured ones on average (79% of the mean depth)."}, "values": {"host_band_gap_eV": 1.53, "stable_charges": [1, 0], "further_charges_may_be_stable": true, "transition_levels": [{"charges": "+1/0", "above_valence_band_eV": 1.13, "below_conduction_band_eV": 0.4}], "capture_of_a_carrier": {"charge_before": 0, "captures": "hole", "zero_phonon_line_eV": 1.13, "relaxation_energy_eV": 0.53, "mean_phonon_energy_meV": 76, "huang_rhys_factor": 7.0, "classical_barrier_to_nonradiative_capture_eV": 0.17, "emission_peak_if_radiative_eV": 0.61, "emission_width_at_300_K_eV": 0.5}}}}, "agreement": "The functionals r²SCAN, HSE06 and DD-RSH-CAM agree that this defect can turn positive (a donor level), and that it is stable at a charge of +1 and 0. A level counts here however deep it is, and needn't dope the crystal. Further charges may be stable in each. The one level that can be compared is (+1/0): HSE06 and DD-RSH-CAM put it 77% and 74% of the way up their gaps, and differ by 3% of the gap. Levels that aren't settled in r²SCAN are left out of this comparison, and may differ more. These results aren't independent: they share the structures that were supplied, the hybrids otherwise start from r²SCAN's structures and spins, or from each other's, and try no other charge, and r²SCAN takes HSE06's band edges.", "formation_energy_from_the_elements_in_mid_gap": {"about": "The guest comes from its element at 0 K, and any atom that it replaces returns to its own, so no compound limits their chemical potentials. The Fermi level is in the middle of HSE06's gap, and each method has its own lowest charge there. The elements have r²SCAN's structures and magnetic orders in each method, but for weak moments and moves worth under 0.05 eV, and any change that r²SCAN found in a larger supercell is added in each, unless the notes on HSE06 say otherwise. Unless it's noted otherwise, the r²SCAN and rev-vdW-DF2 values are VASP's, shifted by our DFT code's difference from it on single points in r²SCAN. The HSE06 value comes from the same code and supercells as its levels, with no dispersion forces. The rev-vdW-DF2 value comes from single points in VASP on r²SCAN's structures and spins, at each charge within 0.5 eV of the lowest in r²SCAN. HSE06's and rev-vdW-DF2's formation energies haven't been checked against measurements.", "r²SCAN": {"program": "VASP, shifted towards our DFT code", "charge": 1, "energy_eV": -0.28}, "HSE06": {"program": "our DFT code", "charge": 1, "energy_eV": -0.2, "by_charge_with_fermi_level_at_valence_band_top_eV": {"+1": -0.95, "0": 0.21}}, "rev-vdW-DF2": {"program": "VASP, shifted towards our DFT code", "charge": 1, "energy_eV": -0.09}, "agreement": {"on_the_sign": "too near zero to tell", "spread_eV": 0.19, "spread_as_percent_of_the_mean_size": 100}}, "explaining_quantities": {"about": "These are for the first supercell, and the charges that came out stable, except those whose energy is only an estimate. Each functional relaxes from the last one's structure, and stops once it's predicted to gain under 8 meV more (16 in r²SCAN, after its first step), so distances may be a few hundredths of an Å off its own minimum, or still the last one's. One k-point can split bonds that should be equal, by as much as 6% for a soft centre in a narrow gap, and so a splitting of that size doesn't show a real distortion. A guest's move off its site may be false too. Orbitals are Kohn–Sham ones at the supercell's one k-point, which misses the band edges, and count from that functional's own valence-band top with no correction for the cell's charge, so they aren't transition levels. The nearest atoms needn't all be bonded.", "host_band_edges_on_r²SCAN's_structure_with_the_mean_potentials_aligned": {"r²SCAN": {"valence_band_top_eV": 0.0, "conduction_band_bottom_eV": 0.7}, "HSE06": {"valence_band_top_eV": -0.5, "conduction_band_bottom_eV": 1.0}}, "host_static_permittivity_in_r²SCAN_principal_values": [21.6, 35.6, 35.6], "r²SCAN": {"moments_and_shares": "within VASP's atomic spheres", "nearest_atoms_of_the_replaced_atom_Å": {"Nb": [1.93, 2.14, 2.17]}, "by_charge": {"+1": {"nearest_atoms_Å": {"Nb": [2.16, 2.26, 2.27]}, "guest_off_its_site_Å": 0.13, "largest_move_of_a_host_atom_Å": 0.35, "the_cell's_moment_μB": 0, "highest_filled_orbital": {"eV": 0.1, "percent_on_the_guest": 0}, "lowest_empty_orbital": {"eV": 0.76, "percent_on_the_guest": 0}}}}, "HSE06": {"moments_and_shares": "Hirshfeld's and Voronoi's, in our DFT code", "nearest_atoms_of_the_replaced_atom_Å": {"Nb": [1.91, 2.17, 2.18]}, "by_charge": {"+1": {"nearest_atoms_Å": {"Nb": [2.12, 2.26, 2.28]}, "guest_off_its_site_Å": 0.03, "largest_move_of_a_host_atom_Å": 0.23, "the_cell's_moment_μB": 0, "highest_filled_orbital": {"eV": -0.04, "percent_on_the_guest": 0}, "lowest_empty_orbital": {"eV": 1.56, "percent_on_the_guest": 1}}, "0": {"nearest_atoms_Å": {"Nb": [2.14, 2.22, 2.26]}, "guest_off_its_site_Å": 0.07, "largest_move_of_a_host_atom_Å": 0.18, "the_cell's_moment_μB": 1, "moment_on_the_guest_μB": 0.02, "highest_filled_orbital": {"eV": 0.6, "percent_on_the_guest": 3}, "lowest_empty_orbital": {"eV": 1.6, "percent_on_the_guest": 0}}}}, "DD-RSH-CAM": {"moments_and_shares": "Hirshfeld's and Voronoi's, in our DFT code", "nearest_atoms_of_the_replaced_atom_Å": {"Nb": [1.91, 2.17, 2.18]}, "by_charge": {"+1": {"nearest_atoms_Å": {"Nb": [2.12, 2.27, 2.28]}, "guest_off_its_site_Å": 0.03, "largest_move_of_a_host_atom_Å": 0.23, "the_cell's_moment_μB": 0, "highest_filled_orbital": {"eV": -0.04, "percent_on_the_guest": 0}, "lowest_empty_orbital": {"eV": 1.58, "percent_on_the_guest": 1}}, "0": {"nearest_atoms_Å": {"Nb": [2.14, 2.21, 2.26]}, "guest_off_its_site_Å": 0.08, "largest_move_of_a_host_atom_Å": 0.18, "the_cell's_moment_μB": 1, "moment_on_the_guest_μB": 0.02, "highest_filled_orbital": {"eV": 0.52, "percent_on_the_guest": 3}, "lowest_empty_orbital": {"eV": 1.62, "percent_on_the_guest": 0}}, "-1": {"is_settled": false, "nearest_atoms_Å": {"Nb": [2.16, 2.21, 2.26], "O": [2.69]}, "guest_off_its_site_Å": 0.08, "largest_move_of_a_host_atom_Å": 0.2, "the_cell's_moment_μB": 0, "highest_filled_orbital": {"eV": 0.96, "percent_on_the_guest": 2}, "lowest_empty_orbital": {"eV": 1.6, "percent_on_the_guest": 0}}}}}, "structure": {"host": {"relaxed_in": "r²SCAN", "relaxed_by": "our DFT code", "origin_choice": 2, "cell": {"a": 13.726, "c": 5.99}, "sites": [["Nb", "16f", 0.114, 0.1244, 0.4736], ["Nb", "16f", 0.1251, 0.3845, 0.2206], ["O", "16f", 0.0127, 0.3742, 0.9898], ["O", "16f", 0.0259, 0.3757, 0.5032], ["O", "16f", 0.1251, 0.0129, 0.2573], ["O", "16f", 0.125, 0.0239, 0.7486]], "starting_structure": "a measured one from the Crystallography Open Database"}, "defect_in_r²SCAN": {"supercell_vectors_Å": [[-6.863, -6.863, -2.995], [-6.863, 6.863, -2.995], [0.0, 0.0, -11.981]], "the_16_nearest_atoms_from_the_guest_by_charge_Å": {"+1": [["Nb", 0.02, -2.16, 0.13], ["Nb", -0.15, 1.44, -1.73], ["Nb", 0.12, 1.54, 1.66], ["O", -1.88, 1.45, 1.35], ["O", 1.85, 1.42, -1.44], ["O", -1.34, -1.96, -1.53], ["O", -0.01, 2.86, -0.06], ["O", 1.38, -1.98, -1.54], ["O", 2.04, 1.46, 1.39], ["O", 1.6, -1.93, 1.46], ["O", -2.06, 1.41, -1.48], ["O", -1.58, -1.96, 1.45], ["O", -0.01, -0.06, 2.92], ["O", 0.0, -0.12, -3.0], ["Nb", 0.01, -2.09, 2.73], ["O", 3.49, -0.4, -0.03]]}}}, "notes": {"on all the methods": ["The perfect crystal gains by a distortion that a defect or a carrier set off in another calculation, so it is probably unstable at 0 K. These numbers count from the undistorted form, and a state whose cell has taken up that distortion comes out too low.", "Charges from +1 to −1 were calculated, in a supercell of 96 atoms whose images lie 10.2 Å apart. There, at one mean-value k-point, away from Γ, VASP relaxed 66 defect structures with PBEsol, and then, with r²SCAN, the best at each charge that the defect held. A relaxation stops, often at its first step in the second functional, once it is predicted to gain under 4 meV more in the first or 8 meV in the second (16 after its first step), and that gain is counted. One that runs out of steps may have up to 50 meV left. The size correction (after Kumagai and Oba) uses a static permittivity of 22 to 36 by axis. Of the structures in PBEsol, 28 began from random distortions on the reported site, at charges of +1, 0 and −1, and 13 of these came to no usable end. Where PBEsol left other forms near the best there, the lowest few were relaxed in r²SCAN too. That stage found no clearly lower state that is counted. After all that, one more structure on the reported site was supplied, since other runs of ours suggested a lower state or a further stable charge. At +1 there was one from an earlier pass of this study's search in PBEsol, at the same charge or the next. That one was relaxed in r²SCAN in the first supercell and, if it was sound there, in the larger one, which decides. That lowered r²SCAN's own state by 0.13 eV at +1. No such find was supplied at other charges, whose changes in the larger supercell stay as they were. Any other site is compared with this one as it was before those finds. Each of three sites of O had its own search through the charges. The numbers here are for the site O4, on which the defect costs least in PBEsol at a charge of +1. Of the four sites that O has, only three were calculated.", "At a charge of −1 the extra electrons spread widely from each of the search's usual starting structures that settled in PBEsol, whose conduction band lies too low. So four distorted starting structures were relaxed again at a k-point where that band lies 0.09 eV higher. None gave a settled structure with those electrons localised in the gap. A DX centre isn't ruled out.", "The levels on the other sites are only for information, and are from r²SCAN's energies in the first supercell, counted from HSE06's valence-band top. On O3 it costs 0.26 eV more in mid-gap, and has (+1/0) not settled. On O1 it costs 0.27 eV more in mid-gap, and has (+1/0) not settled. So a lower state on another site may have been missed.", "Only the nearest neighbours are listed, so longer bonds may be left out.", "An element's sites are numbered in the order in which the structure lists them.", "Every value leaves out spin–orbit coupling, which in r²SCAN hardly changes the host's gap.", "The host was relaxed with its symmetry kept. On a coarser k-mesh that both codes took, VASP's gap with the supercell's PAW files differs from our DFT code's in HSE06 by −0.031 eV (−2.1%).", "DD-RSH-CAM's share of exact exchange comes from the electronic permittivity in r²SCAN, and wasn't made self-consistent. Fitted to the screening in the random-phase approximation on r²SCAN's bands, its inverse range is 1.37 Å⁻¹.", "The search can still miss a lower structure. In 91 settled defects of a random sample, twelve further random starting structures at each charge that they held lowered the least energy at some Fermi level by over 0.1 eV in 11, in r²SCAN's first supercell. The median of those falls was 0.4 eV (17% of the gap), and the largest 1.9 eV. Counting unstable charges too, 27 of 424 states fell by over 0.1 eV. This record's values include no such further random structures.", "To scale any error here, 0.1 eV is 6.7% of this crystal's gap in HSE06. The tests and other runs of ours that the methods' notes cite mostly used earlier builds of the programs."], "on r²SCAN": ["Aligned by the mean electrostatic potential, HSE06's valence-band top lies 0.50 eV below r²SCAN's, and its conduction-band bottom 0.31 eV above r²SCAN's, whose gap is 0.70 eV with the supercell's settings. Unless it is said below, a deep level stays put while those edges move, so its depth changes by that edge's shift.", "With r²SCAN, VASP also relaxed the states that are stable or nearly so in a larger supercell, of 192 atoms whose images lie 13.2 Å apart, and corrected them likewise. That changed their energies by −0.01 eV at +1 and +0.03 eV at −1. In that cell they and the perfect crystal were last relaxed with four k-points in place of one, which by itself changed their energies by up to 0.02 eV, except that a state with a trapped or a widely spread carrier kept one, and takes that change from a state without it. The results include those changes, while the structures are the first cell's. Any other charge takes the change of the nearest one that was repeated. Counting from the valence-band top, the first cell alone gave (+1/0) not settled.", "The level (+1/0) isn't settled: at a charge of 0, its electron might trap itself in so polar a crystal, and no distortion that would trap it was calculated. It isn't known whether the defect can turn negative.", "At a charge of +1, it has 3 Nb at 2.16 to 2.27 Å, where O had 3 Nb at 1.92 to 2.18 Å.", "These further numbers aren't settled. A state at a charge of 0 isn't counted, since a carrier might trap itself more deeply. If it is counted, then by r²SCAN's own states, at +1, 0 and −1, (+1/0) lies 0.02 eV inside the conduction band. A carrier in a wide orbital is counted from its band edge there, and moves with it from r²SCAN to HSE06. The energy of so spread an electron depends on the cell. At its one k-point, the perfect crystal's lowest empty level lies 0.05 eV above the conduction-band bottom.", "These numbers aren't settled, and are only for information. With the Fermi level at the valence-band top, the formation energy came out at 0.65 eV or less at a charge of 0. A bound isn't a run's energy, but that of the next charge with a weakly bound carrier added.", "With the Fermi level at the valence-band top, the formation energy is 2.33 eV at a charge of −1. By these runs that charge is never stable, and in a larger cell the defect may not keep it.", "F₂ and O₂ are taken as no richer than at 1000 K and 1 bar, and all else is at 0 K. With the Fermi level less than 0.77 eV above the valence-band top its energy is below zero, so it would form until it had pushed the Fermi level back.", "The chemical potentials rest on energies at 0 K in r²SCAN, by our DFT code, of the elements, the host and any competing phases, each relaxed within its symmetry and searched for lower magnetic states in small cells. Those phases were picked from lists of known and predicted crystals by earlier calculations and learned potentials' estimates, so one may have been missed. Unmeasured cells that seem to be only the host with a little of the guest weren't counted.", "The potentials depend on a compound of which our lists have no measured structure. If it isn't really so stable, the defect would usually cost less.", "By these energies, which may misrank them, this crystal lies at least 3 meV per atom above another form of its formula. Competing phases that are at least four fifths that formula were raised by as much for that part of their atoms, or that difference would count many times over."], "on HSE06": ["Our DFT code then relaxed the perfect cell and four of the defect's structures in HSE06, on the same lattice. The perfect cell's atoms moved by up to 0.03 Å, which gained 0.30 eV, and the defect's structures were given the same moves beforehand. The valence-band top and the gap of 1.50 eV are HSE06's by our DFT code for the crystal's own cell, whose atoms were relaxed likewise, but on a k-mesh and with its symmetry kept. That hardly changed the gap.", "At each structure's end our DFT code searched for a lower electronic state, with the net spin free. The atoms were held in that search, so it can miss a state that is lower only once they have moved. For the states that count it found none more than 0.03 eV lower.", "Last, this hybrid relaxed the defect straight from each supplied structure. At +1 that gave no clearly lower state that is counted.", "With r²SCAN, VASP also relaxed the states that are stable or nearly so in a larger supercell, of 192 atoms whose images lie 13.2 Å apart, and corrected them likewise. That changed their energies by −0.01 eV at +1 and +0.03 eV at −1. In that cell they and the perfect crystal were last relaxed with four k-points in place of one, which by itself changed their energies by up to 0.02 eV, except that a state with a trapped or a widely spread carrier kept one, and takes that change from a state without it. HSE06 wasn't run in that cell, and its energies at those charges are given the same changes. Any other charge takes the change of the nearest one that was repeated. But the hybrid's state takes +0.01 eV at +1 instead, which is r²SCAN's change for another of its structures or spins.", "As the Fermi level rises through the gap, the defect's charge goes from +1 to 0. (+1/0) lies 1.16 eV above the valence-band top and 0.34 eV below the conduction-band bottom. No negative state was found to be stable in the gap (though the crossing (0/−1) lies only 0.06 eV inside the conduction band).", "Counting from the valence-band top, the study from r²SCAN's energies, in the same gap, has (+1/0) not settled.", "At a charge of +1, it has 3 Nb at 2.12 to 2.28 Å, where O had 3 Nb at 1.90 to 2.19 Å. At a charge of 0, with one unpaired electron and 54% of the atoms' spin on one Nb, it has 3 Nb at 2.14 to 2.26 Å, where O had 3 Nb at 1.90 to 2.19 Å.", "The defect's own relaxation in HSE06 gained 0.06 eV at +1, 0.14 eV at 0 and 0.20 eV at −1.", "At a charge of 0 the defect can capture a hole from the valence-band top, which frees 1.16 eV. The atoms then move, by 1.6 amu^½ Å in mass-weighted distance, and give 0.52 eV to phonons, so the emission peaks at 0.64 eV. Of that relaxation, 0.14 eV is the correction for the cell's size, mostly for the ions' polarisation beyond it. The motion and its forces are only those within the cell. By the forces that set off that motion, the phonons' mean energy is 76 meV, and so the Huang–Rhys factor is 6.8. That makes the band 0.47 eV wide at half its height in the cold, and 0.49 eV at 300 K. The two states' parabolas cross 0.20 eV up, which is the classical barrier to capture without light. Any error in HSE06's gap passes into these energies. Stiff modes rule the phonons' mean energy, so the Huang–Rhys factor is a lower bound. This hybrid's light, as it's calculated here, wasn't checked against measurement. This capture's relaxation rests on one k-point in the first supercell, and has no usable check on more. "], "on DD-RSH-CAM": ["Our DFT code then relaxed the perfect cell and four of the defect's structures in DD-RSH-CAM, on the same lattice. The perfect cell's atoms moved by up to 0.04 Å, which gained 0.40 eV, and the defect's structures were given the same moves beforehand. The valence-band top and the gap of 1.53 eV are DD-RSH-CAM's by our DFT code for the crystal's own cell, whose atoms were relaxed likewise, but on a k-mesh and with its symmetry kept. That narrowed the gap by 0.02 eV. DD-RSH-CAM's share of exact exchange falls from 100% at short range to 10% at long range, which is the inverse of the crystal's electronic permittivity, and is half way between at 0.3 Å. Where a band edge is made of d levels whose shell isn't full, DD-RSH-CAM's gap can be far too wide: by 1 to 3 eV in the monoxides from MnO to NiO (Liu et al., 2020, J. Phys.: Condens. Matter 32, 015502). In our tests it is 0.7 eV too wide in TiO₂, whose shell is empty, and in LiCoO₂, whose cobalt has no moment, it is 6.5 eV where HSE06 gives 4.2.", "A carrier is widely spread in the hybrid. Such an electron's level is less sure. The levels beside a charge of −1 aren't settled.", "A charge of −1 isn't counted, since its last carriers are probably the band's own, which only so small a cell holds near the defect.", "At each structure's end our DFT code searched for a lower electronic state, with the net spin free. The atoms were held in that search, so it can miss a state that is lower only once they have moved. For the states that count it found none more than 0.03 eV lower.", "Last, this hybrid relaxed the defect straight from each supplied structure. At +1 that gave no clearly lower state that is counted.", "With r²SCAN, VASP also relaxed the states that are stable or nearly so in a larger supercell, of 192 atoms whose images lie 13.2 Å apart, and corrected them likewise. That changed their energies by −0.01 eV at +1 and +0.03 eV at −1. In that cell they and the perfect crystal were last relaxed with four k-points in place of one, which by itself changed their energies by up to 0.02 eV, except that a state with a trapped or a widely spread carrier kept one, and takes that change from a state without it. DD-RSH-CAM wasn't run in that cell, and its energies at those charges are given the same changes. Any other charge takes the change of the nearest one that was repeated. But the hybrid's state takes +0.01 eV at +1 instead, which is r²SCAN's change for another of its structures or spins.", "As the Fermi level rises through the gap, the defect's charge seems to go from +1 to 0, then −1. (+1/0) lies 1.13 eV above the valence-band top and 0.40 eV below the conduction-band bottom. (0/−1) isn't settled, and came out 1.52 eV above the valence-band top and 0.01 eV below the conduction-band bottom.", "Counting from the valence-band top, the study from r²SCAN's energies, in HSE06's gap of 1.5 eV, has (+1/0) not settled.", "At a charge of +1, it has 3 Nb at 2.12 to 2.28 Å, where O had 3 Nb at 1.90 to 2.19 Å. At a charge of 0, with one unpaired electron and 57% of the atoms' spin on one Nb, it has 3 Nb at 2.14 to 2.26 Å, where O had 3 Nb at 1.90 to 2.19 Å. At a charge of −1, it has 3 Nb at 2.16 to 2.26 Å, where O had 3 Nb at 1.90 to 2.19 Å.", "The defect's own relaxation in DD-RSH-CAM gained 0.07 eV at +1, 0.14 eV at 0 and 0.16 eV at −1. At a charge of −1 a carrier has a wide orbital, which in so small a cell gains up to 0.18 eV too much by exchange with itself, so it may be bound that much less.", "At a charge of 0 the defect can capture a hole from the valence-band top, which frees 1.13 eV. The atoms then move, by 1.6 amu^½ Å in mass-weighted distance, and give 0.53 eV to phonons, so the emission peaks at 0.61 eV. Of that relaxation, 0.15 eV is the correction for the cell's size, mostly for the ions' polarisation beyond it. The motion and its forces are only those within the cell. By the forces that set off that motion, the phonons' mean energy is 76 meV, and so the Huang–Rhys factor is 7.0. That makes the band 0.47 eV wide at half its height in the cold, and 0.50 eV at 300 K. The two states' parabolas cross 0.17 eV up, which is the classical barrier to capture without light. Any error in DD-RSH-CAM's gap passes into these energies. Stiff modes rule the phonons' mean energy, so the Huang–Rhys factor is a lower bound. This hybrid's light, as it's calculated here, wasn't checked against measurement. This capture's relaxation rests on one k-point in the first supercell, and has no usable check on more. "]}, "run_times": ["HSE06 single point, with a search for lower states, in our DFT code, 2 runs (96 atoms): 551 to 1,229 s each on 8 vCPUs (AMD EPYC, Intel Xeon).", "HSE06 relaxation, with a search for lower states, in our DFT code, 4 runs (96 atoms): 731 to 8,959 s each on 8 vCPUs (AMD EPYC, Intel Xeon).", "HSE06 band edges of the host in our DFT code (48 atoms): 78 s on 16 vCPUs (AMD EPYC).", "HSE06 relaxation of the host's own cell in our DFT code (48 atoms): 531 s on 8 vCPUs (AMD EPYC).", "HSE06 band edges of the host in our DFT code (48 atoms): 174 s on 8 vCPUs (AMD EPYC).", "DD-RSH-CAM single point, with a search for lower states, in our DFT code, 2 runs (96 atoms): 1,035 to 3,382 s each on 8 vCPUs (Intel Xeon).", "DD-RSH-CAM relaxation, with a search for lower states, in our DFT code, 4 runs (96 atoms): 3,167 to 7,186 s each on 8 vCPUs (Intel Xeon).", "DD-RSH-CAM band edges of the host in our DFT code (48 atoms): 197 s on 16 vCPUs (AMD EPYC).", "DD-RSH-CAM relaxation of the host's own cell in our DFT code (48 atoms): 778 s on 8 vCPUs (AMD EPYC).", "DD-RSH-CAM band edges of the host in our DFT code (48 atoms): 281 s on 8 vCPUs (AMD EPYC).", "HSE06 relaxation, with a search for lower states, in our DFT code (96 atoms): 48 s on one H100.", "DD-RSH-CAM relaxation, with a search for lower states, in our DFT code (96 atoms): 43 s on one H100.", "HSE06 single point of a reference in our DFT code, 2 runs (2 atoms): 5 to 10 s each on 8 vCPUs (AMD EPYC).", "r²SCAN single point, with a search for lower states, in our DFT code, 2 runs (96 atoms): 388 to 493 s each on 8 vCPUs (AMD EPYC 9755, Intel Xeon).", "r²SCAN single point of a reference in our DFT code, 2 runs (2 atoms): 5 to 12 s each on 8 vCPUs (AMD EPYC)."]}